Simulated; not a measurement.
{"formula": "K3Hg2", "space_group": "Immm", "property": "Bader charges", "method": {"name": "r²SCAN, with Bader's analysis of the density", "program": "our DFT code", "known_error": "In our tests on over 100 crystals, our DFT code's and VASP's mean charges of an element differed by 0.01 e in the median, and by about 0.3 e at most, in perchlorates, where our DFT code's match a calculation with all the electrons."}, "notes": ["A Bader charge is not an oxidation state: in a salt it's usually smaller, and in an alloy it also counts how the atoms share the space.", "Our own script averages the atoms' charges, and gives any maximum of the density on a bond between two like atoms of a non-metal or metalloid to those atoms.", "Electrons between the atoms, as in an electride, count as an atom's unless the density has a maximum there.", "The values leave out spin–orbit coupling."], "caution": "The crystal's structure or ground state is in some doubt; see the notes after the results.", "values": {"mean_charges_e": {"K": 0.66, "Hg": -0.99}, "mean_basin_volumes_Å3": {"K": 29.0, "Hg": 61.3}}, "structure": {"cell": {"a": 5.379, "b": 7.58, "c": 10.286}, "sites": [["K", "2a", 0, 0, 0], ["K", "4j", 0.5, 0, 0.2928], ["Hg", "4h", 0, 0.1904, 0.5]], "relaxed_in": "r²SCAN", "starting_structure": "a calculated one from the Alexandria database"}, "ground_state": {"method": "r²SCAN", "program": "our DFT code", "energy_above_hull_meV_per_atom": 20, "magnetic_order": "none"}, "notes_on_the_results": {"notes": ["The remaining notes are on the crystal's structure and ground state.", "Learned potentials relaxed some other structures of this formula and put them higher, and DFT didn't calculate them, so one may still be lower."]}, "run_times": {"this_property": ["Our DFT code, r²SCAN single point with Bader charges (5 atoms, 540 k-points): 12 s on 4 vCPUs (AMD EPYC)."]}}